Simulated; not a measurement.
{"formula": "AuZr2O2", "space_group": "I4/mmm", "property": "Mössbauer parameters", "of": {"nucleus": "197Au"}, "method": {"name": "r²SCAN", "program": "dft", "known_error": "Those of linear gold(I) were 11 to 38% too small, and those of square-planar gold(III) up to 1.9 mm/s off, most of all where the measured one is near zero."}, "notes": ["Spin–orbit coupling is left out, which can move the gradients at and beside Au. In our tests it moved some heavy elements' by next to nothing, and Bi's in Bi₂Se₃ by over half.", "The line was fitted to shifts from −1.47 to +2.45 mm/s, so one outside that range may be further off."], "values": {"sites": {"Au": {"isomer_shift_mm_per_s": null, "quadrupole_splitting_mm_per_s": 4.59, "Vzz_1e21_V_per_m2": 43.3, "asymmetry": 0, "Vzz_axis": "along c"}}}, "structure": {"cell": {"a": 3.752, "c": 10.575}, "sites": [["Au", "2a", 0, 0, 0], ["Zr", "4e", 0, 0, 0.3519], ["O", "4d", 0, 0.5, 0.25]], "relaxed_in": "r²SCAN", "starting_structure": "a calculated one from the Alexandria database"}, "ground_state": {"method": "r²SCAN", "program": "dft", "energy_above_hull_meV_per_atom": 117, "magnetic_order": "none"}, "notes_on_the_results": {"notes": ["The parameters are for atoms at rest. Velocities are for the γ ray of 77.3 keV. The splitting has the sign of eQVzz, for the ground level's tabulated quadrupole moment Q of +547 mb (Stone, IAEA, INDC(NDS)-0833, 2021).", "At Au the isomer shift comes out as +6.56 mm/s.", "By Löwdin's projections in the DFT code, Au's d orbitals hold 9.65 electrons, and dxy + dx²−y² − (dxz + dyz)/2 − dz² is −0.05, with z along the axis of Vzz. These counts move charge from anions to cations, so they compare only between sites with like neighbours, and to about 0.03 electron. A positive imbalance makes Vzz more positive, but uneven p orbitals, which aren't counted, often outweigh it.", "The isomer shift is against a source in Pt, from the density at the nucleus by a straight line that is fitted to the measured shifts of 12 sites. It misses those by nearly a fifth of their range, so the shift isn't given as a value."]}, "run_times": {"this_property": ["r²SCAN single point with electric field gradients (5 atoms, 6,561 k-points): 36 s on 4 vCPUs (Intel Xeon).", "r²SCAN single point with electric field gradients on a coarser k-mesh as a check (5 atoms, 2,700 k-points): 19 s on 4 vCPUs (Intel Xeon).", "r²SCAN single point (5 atoms, 1,200 k-points): 9 s on 4 vCPUs (AMD EPYC).", "Together these used 4.3 vCPU-minutes."]}}